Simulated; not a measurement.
{"formula": "Zr2TiNi4Sb4", "space_group": "I-42m", "property": "refractive index and optical absorption", "method": {"name": "r²SCAN by independent particles, moved to HSE06's gap, without excitons, local fields, phonons or spin–orbit coupling", "program": "dft", "known_error": "In our tests on 54 crystals with direct gaps over 1.2 eV, it missed the refractive index measured below the gap by 3% on average, while Abbe numbers were about a quarter too high, and absorption near the edge was often only half the measured."}, "notes": ["If p, d or f levels of Sb form a band edge, spin–orbit coupling mixes them, which can brighten a weak or forbidden transition, though not one that parity forbids.", "The onsets share the error of HSE06's gap. In our tests on eight compounds of Cr, Fe, Co or Ni without moments, HSE06's gap was always wider than the measured one, by 0.5 to 2.3 eV, about as much as it lay above plain r²SCAN's."], "caution": "The crystal's structure or ground state is in some doubt; see the notes after the results.", "structure": {"cell": {"a": 6.006, "c": 11.909}, "sites": [["Zr", "4d", 0, 0.5, 0.25], ["Ti", "2a", 0, 0, 0], ["Ni", "8i", 0.234, 0.234, 0.1254], ["Sb", "4c", 0, 0.5, 0], ["Sb", "4e", 0, 0, 0.2633]], "relaxed_in": "r²SCAN", "starting_structure": "a calculated one from the Open Quantum Materials Database"}, "values": {"refractive_index_at_long_wavelengths": 4.25, "electronic_permittivity": 18.1, "refractive_index_at_589_nm": 4.65, "refractive_index_at_589_nm_by_polarisation": {"across c": 4.68, "along c": 4.59}, "birefringence_at_long_wavelengths": 0.044, "birefringence_at_589_nm": 0.088, "abbe_number": null, "onset_of_direct_absorption_at_1_per_μm_eV": 1.3, "onset_above_band_gap_eV": 0.6, "onset_of_direct_absorption_at_10_per_μm_eV": 1.64, "direct_absorption_at_589_nm_per_μm": 63, "efficiency_of_an_ideal_solar_cell_0.5_μm_thick_by_direct_absorption_percent": 14.2}, "ground_state": {"method": "r²SCAN", "program": "dft", "energy_above_hull_meV_per_atom": 13, "magnetic_order": "none"}, "notes_on_the_results": {"notes": ["Every transition is moved up by 0.17 eV, which makes the least direct gap 1.16 eV, as in HSE06. The band gap in HSE06 is 0.70 eV, and without phonons nothing is absorbed between the two.", "The transition across r²SCAN's least direct gap, at Γ, is forbidden or nearly so: its Kane energy 2|p|²/m is under 0.01 eV. The first transition at that point whose mean Kane energy is 1 eV or more lies 1.03 eV higher.", "The polarisations' onsets lie close together: their spread, from where one reaches 1 per μm to where all do, is 0.03 eV.", "Up to 8 eV, the mean ε₂, smoothed, has a peak of 28 at 2.0 eV.", "Light of 589 nm lies above the direct gap, so the index there is the real part of a complex one, which we haven't tested and which can change fast with the wavelength. The mean index doesn't rise from 656 nm to 486, where it is 5.87 and 4.02, so it has no Abbe number.", "Sunlight (AM1.5G) offers 60.6 mA/cm² above the band gap of 0.70 eV, of which a film 500 nm thick on a mirror, with no reflection at its front, absorbs 37.4 by direct transitions. With only the radiative loss of a perfect absorber with that gap, a film's efficiency would be 14.2%. With so indirect a gap a real film also absorbs with a phonon's help, as silicon does, and could be far more efficient.", "The remaining notes are on the crystal's structure and ground state.", "Without spin–orbit coupling, a narrow gap in r²SCAN of a compound of Sb, Te, Hg or Tl can be too wide as well as too narrow."]}, "run_times": {"this_property": ["HSE06 single point with band energies (11 atoms, 75 k-points, bands at 8 k-points): 64 s on 16 vCPUs (AMD EPYC).", "r²SCAN single point with independent-particle optics, 2 runs (11 atoms, 147 k-points): 32 s (1 k-point for the optics, 51 empty bands) and 7.8 min (77 empty bands) on 4 vCPUs (AMD EPYC).", "Together these used 50 vCPU-minutes."]}}